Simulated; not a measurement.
{"formula": "SrMoO4", "space_group": "P2_1/c", "property": "dielectric response", "method": {"name": "r²SCAN perturbation theory, at 0 K", "program": "dft", "known_error": "In our tests against measurements, in r²SCAN, electronic permittivities under 5, in transition metals' compounds, were typically 10% off (4 crystals), and static ones under 20 were 4% off (85, mostly measured at room temperature)."}, "notes": ["The indices and the reflectance, at normal incidence, hold well below the gap and above the vibrations, and the polarisability is by Clausius and Mossotti's relation. A single permittivity is a mean over directions, and the single index and the reflectance follow from the mean electronic permittivity. The principal indices are listed lowest first, and the birefringence is their spread.", "Tensors have x along a and y in the plane of a and b, and a Born tensor is that of the atom at its site's listed position, with a row for each direction of the field. An element's sites are numbered in the structure's order.", "The listed frequencies are harmonic, at Γ and transverse, with each degenerate set given once. Stability away from Γ wasn't calculated.", "The remaining notes are on the crystal's structure and ground state.", "In a wide-gap oxide of Ti, V, Nb, Ta, Mo or W, the gap in r²SCAN is typically 0 to 15% below the measured edge of absorption, by our tests."], "values": {"static_permittivity": 9.07, "electronic_permittivity": 3.23, "ionic_permittivity": 5.84, "refractive_index": 1.8, "principal_refractive_indices": [1.775, 1.78, 1.836], "birefringence": 0.061, "reflectance_below_the_gap": 0.081, "electronic_polarisability_Å3_per_formula_unit": 9.5, "static_permittivity_tensor": [[11.5, 0, 0.33], [0, 7.64, 0], [0.33, 0, 8.08]], "electronic_permittivity_tensor": [[3.37, 0, -0.01], [0, 3.17, 0], [-0.01, 0, 3.15]], "born_charges_e": [{"site": "Sr", "mean": 2.78, "tensor": [[2.82, 0.43, 0.04], [-0.07, 2.79, -0.09], [0.01, -0.21, 2.72]]}, {"site": "Mo", "mean": 3.75, "tensor": [[4.12, -0.29, -0.08], [0.01, 3.57, 0.15], [-0.08, 0.14, 3.55]]}, {"site": "O1", "mean": -1.68, "tensor": [[-1.47, -0.96, -0.37], [-0.9, -2.22, -0.43], [-0.31, -0.31, -1.34]]}, {"site": "O2", "mean": -1.65, "tensor": [[-1.95, 0.83, 0.2], [0.96, -2.12, -0.2], [0.23, -0.35, -0.89]]}, {"site": "O3", "mean": -1.61, "tensor": [[-1.79, 0.46, 1.0], [0.32, -1.09, -0.52], [0.96, -0.41, -1.95]]}, {"site": "O4", "mean": -1.59, "tensor": [[-1.72, 0.26, -0.79], [0.32, -0.94, 0.47], [-0.81, 0.51, -2.1]]}], "infrared_active_frequencies_cm-1": [66, 73, 80, 96, 111, 124, 126, 135, 143, 149, 151, 181, 183, 191, 211, 275, 281, 285, 331, 344, 358, 359, 367, 374, 407, 821, 823, 836, 850, 864, 869, 919, 923], "permittivity_that_each_adds": [0.51, 0.02, 0.0, 0.17, 1.1, 0.13, 0.05, 1.26, 0.6, 0.52, 0.21, 0.02, 0.05, 0.0, 0.05, 0.09, 0.04, 0.08, 0.06, 0.01, 0.02, 0.0, 0.09, 0.09, 0.01, 0.14, 0.23, 0.17, 0.0, 0.12, 0.0, 0.0, 0.0], "other_optical_frequencies_cm-1": [46, 58, 63, 79, 95, 95, 100, 109, 118, 119, 131, 142, 151, 158, 174, 175, 194, 214, 293, 302, 323, 330, 334, 354, 357, 372, 382, 386, 822, 835, 836, 854, 880, 898, 927, 928], "highest_polar_longitudinal_frequency_cm-1": 938}, "measured": ["Measured on SrMoO4 (I41/a): highest zone-centre phonon 887 cm⁻¹ (powder, Raman).", "Measured on SrMoO4 (I41/a): highest zone-centre phonon 886 cm⁻¹ (powder, FT-Raman).", "Measured on SrMoO4 (scheelite, I41/a): refractive index 1.94 (single crystal).", "Measured on SrMoO4 (I41/a): refractive index 1.91 (at 589 nm).", "Measured on SrMoO4 (I41/a): static permittivity 9.49 (ceramic, microwave frequency)."], "structure": {"cell": {"a": 7.088, "b": 7.521, "c": 8.726, "beta": 126.66}, "sites": [["Sr", "4e", 0.1727, 0.1522, 0.2731], ["Mo", "4e", 0.3152, 0.6653, 0.1965], ["O", "4e", 0.1239, 0.6498, 0.6116], ["O", "4e", 0.1845, 0.0025, 0.7486], ["O", "4e", 0.3373, 0.6043, 0.0128], ["O", "4e", 0.392, 0.2188, 0.113]], "relaxed_in": "r²SCAN", "starting_structure": "a guess, made by putting other elements into another crystal's structure, and relaxing or resizing it with learned potentials"}, "ground_state": {"method": "r²SCAN", "program": "dft", "energy_above_hull_meV_per_atom": 53, "magnetic_order": "none"}, "notes_on_the_results": {"notes": ["Of the 5.84 that the ions add to the mean permittivity, 1.26 comes from the vibration at 135 cm⁻¹ (kinetic energy 69% Sr, 21% O and 11% Mo), 1.10 from that at 111 cm⁻¹ (39% O, 36% Sr and 25% Mo) and 0.60 from that at 143 cm⁻¹ (53% Sr, 32% O and 15% Mo). The lowest vibration that adds 0.1 or more is at 66 cm⁻¹ (37% Sr, 34% O and 29% Mo), and adds 0.51. The polar vibrations' mean frequency, weighted by what each adds and taken over inverse squares, is 124 cm⁻¹.", "The lowest optical vibration's kinetic energy is 55% O and 37% Sr, and the highest one's 98% O.", "The structure's symmetry forbids piezoelectricity.", "The remaining notes are on the crystal's structure and ground state.", "The crystal lies 53 meV per atom above another structure of this formula, one from the Materials Project in space group I4_1/a."]}, "run_times": {"this_property": ["r²SCAN DFPT Γ-point phonons, permittivity and Born charges with their ground state (24 atoms, 30 k-points, further k-points of its own for the field's response): 71 s on 16 vCPUs (AMD EPYC)."]}}